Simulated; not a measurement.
{"formula": "Pd6CuZn2", "space_group": "P4_2/mnm", "property": "orbital make-up of the electronic states", "method": {"name": "r²SCAN, with Löwdin's projections of the states", "program": "our DFT code", "known_error": "In our tests on 61 crystals, our DFT code and VASP agreed within 0.05 eV on a centre and 1 point on a share nine times in ten, but another choice of orbitals often changes a share by 10 to 60% of itself, and typically moves a centre by 0.1 eV, or by 0.3 for an early metal's d and 0.7 for a metal's p."}, "notes": ["Our DFT code projects the states on free atoms' orbitals, made orthogonal by Löwdin's method, and our own script averages over energy, so counts and shares are approximate.", "A shell's centre is the mean energy of the middle 80% of its filled states, over all its element's atoms, and its marks are the means around their 10% and 90% points. Its count includes its share of the bonds, so a formally empty shell has one too.", "In our tests against measurement (in arXiv:1505.05245 and arXiv:2007.11150), r²SCAN put the d states of Zn and Cd 1.6 to 3.2 eV too high.", "Energies are from the Fermi level, and states are counted down to −12 eV, or −17 for Zn 3d. A shell may have gaps between its marks, so its centre is a mean and needn't be a level. Weight in a distant band can pull a mark far out, and the centre too.", "Densities of states are of both spins, and are converged to about 5%, except beside narrow peaks and in dips. Those at the Fermi level are averaged over about 0.1 eV, so beside a steep edge they take in its tail.", "The rest of the states lies in shells that aren't named, such as most elements' outer s, or in no orbital, as between the atoms. Most metals' empty p shells aren't projected on, so their neighbours' counts and shares take in part of that weight."], "values": {"filled_shells": {"Pd 4d": {"electrons_per_atom": 9.5, "centre_eV": -2.53, "lower_mark_eV": -4.5, "upper_mark_eV": -0.7}, "Cu 3d": {"electrons_per_atom": 9.8, "centre_eV": -2.27, "lower_mark_eV": -3.9, "upper_mark_eV": -0.9}, "Zn 3d": {"electrons_per_atom": 10.0, "centre_eV": -6.96, "lower_mark_eV": -7.1, "upper_mark_eV": -6.3}}, "states_at_the_fermi_level_per_eV_per_atom": 0.21, "mean_states_per_eV_per_atom_in_ranges_from_the_fermi_level": {"−1.5 to 0 eV": 1.47, "−0.3 to 0 eV": 0.5, "0 to 0.3 eV": 0.26, "0 to 1.5 eV": 0.28}, "shares_at_the_fermi_level_percent": {"Pd 4d": 61, "Cu 3d": 5, "the rest": 33}, "states_at_the_fermi_level_per_eV_per_atom_of_its_element": {"Pd 4d": 0.2, "Cu 3d": 0.1, "Zn 3d": 0.003}}, "structure": {"cell": {"a": 7.914, "c": 4.064}, "sites": [["Pd", "4f", 0.3653, 0.3653, 0], ["Pd", "8i", 0.0221, 0.3257, 0], ["Cu", "2a", 0, 0, 0], ["Zn", "4g", 0.3074, 0.6926, 0]], "relaxed_in": "r²SCAN", "starting_structure": "a calculated one from the Open Quantum Materials Database"}, "ground_state": {"method": "r²SCAN", "program": "our DFT code", "energy_above_hull_meV_per_atom": 0, "magnetic_order": "none"}, "notes_on_the_results": {"notes": ["Within 1.5 eV of the Fermi level the density of states, per eV and atom and averaged over about 0.1 eV, is highest (1.96) at −1.35 eV. Within 1.5 eV of the Fermi level it is lowest (0.21) at the Fermi level."]}, "run_times": {"this_property": ["Our DFT code, r²SCAN single point with density of states (18 atoms, 225 k-points, 1,296-point k-mesh for the density of states): 68 s on 16 vCPUs (Intel Xeon)."]}}